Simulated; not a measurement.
{"material": "amorphous In₀.₈Hf₀.₂O₁.₆ on 4H-SiC", "family": "amorphous insulators on GaN and silicon carbide", "design": {"channel": "4H-SiC", "host": "In", "guest": "Hf", "share": 0.2, "nitrogen": 0}, "what": "one cell of amorphous In₀.₈Hf₀.₂O₁.₆", "formula": "Hf9In36O72", "method": "Quenched from the melt with the learned potential PET-MAD, which also gave the vibrations, and relaxed with its cell in r²SCAN (our DFT code). The gap with vibrations is from one snapshot, so its difference from the gap at rest is noisy. A gap is at Γ. It passes over one filled level for every 20 anions, and up to as many empty ones that are spread over fewer than ten atoms. The optical permittivity is from r²SCAN in VASP.", "check_against_measurements": {"summary": "Barriers for holes were compared with 18 photoemission values from three groups, mostly of simple oxides on GaN. A change of insulator within one group's values was 0.63 eV off, against 1.03 eV for predicting no change, but among the metal oxides alone it was hardly better than predicting no change. Barriers for electrons failed the same check (1.6 eV off, no better than no change), and oxynitrides, the interface's own dipole and the other properties are unchecked.", "properties": {"barrier for holes": {"bar": "missed, with an error in a change of 0.63 eV, where 0.5 was allowed and predicting no change gives 1.03", "least_change_taken_as_resolved": "0.65 eV"}}, "failed": {"barrier for electrons": "an error in a change of 1.63 eV, against a bar of 0.50 and 1.60 for predicting no change"}}, "known_limit": "Against 12 measured cases on GaN and SiC, ten of this method's conduction edges were within about 0.8 eV, as often high as low. MgO's was about 3 eV too low, and that of an oxide of Al and Ti 1.5 eV too high. So a change in the barrier for electrons between insulators was no better than predicting none.", "caveats": ["By our own rule, a cell is partly crystallised if its cations' strongest Bragg peak is over half a perfect crystal's. Glassy ones have 0.15 to 0.4 of it, and some lie between.", "The hybrid's gaps of these glasses can miss those of real films by about 2 eV either way. Silica's is 9.9 eV against a measured 8.9 (Afanas'ev and Stesmans, 2000), and MgO's barriers on GaN are 2.3 eV for holes and 0.1 for electrons, against a measured 1.2 and 2.8 (Supardan and colleagues, 2019)."], "quench_ps": 13.8, "partly_crystallised": false, "density_g_cm3": 7.263, "optical_permittivity_zz": 4.328, "gap_ev": {"r2scan": 1.855, "hse06": 2.84, "dielectric_dependent_pbe0": 3.392, "dielectric_dependent_pbe0_with_vibrations": 3.138}, "cations": {"Hf": {"anions_around": 6.222, "median_bond_angstrom": 2.112}, "In": {"anions_around": 5.444, "median_bond_angstrom": 2.161}}, "largest_force_left_ev_angstrom": 0.024, "structure_from_learned_potential": {"lattice_angstrom": [[11.631, 0.0, 0.0], [0.0, 11.631, 0.0], [0.0, 0.0, 11.631]], "sites_fractional": [["O", 0.9711, 0.9043, 0.5846], ["O", 0.127, 0.507, 0.405], ["O", 0.2989, 0.6046, 0.6905], ["O", 0.096, 0.8665, 0.8153], ["In", 0.4174, 0.6057, 0.933], ["In", 0.6335, 0.4666, 0.1389], ["Hf", 0.4458, 0.8938, 0.8955], ["In", 0.1988, 0.0192, 0.8319], ["O", 0.7289, 0.5135, 0.8542], ["O", 0.9249, 0.7732, 0.1941], ["O", 0.0838, 0.3703, 0.6402], ["In", 0.9175, 0.0652, 0.5111], ["In", 0.2455, 0.4765, 0.2521], ["O", 0.493, 0.5748, 0.5602], ["Hf", 0.4059, 0.3449, 0.0181], ["In", 0.3588, 0.0469, 0.0924], ["Hf", 0.1272, 0.5354, 0.0063], ["O", 0.9549, 0.2571, 0.1434], ["O", 0.2993, 0.2049, 0.0274], ["Hf", 0.8907, 0.6945, 0.0339], ["O", 0.3604, 0.1318, 0.2504], ["In", 0.1153, 0.2154, 0.0673], ["O", 0.8913, 0.6971, 0.8511], ["In", 0.0402, 0.3471, 0.3542], ["O", 0.7489, 0.3529, 0.0649], ["O", 0.7362, 0.049, 0.5396], ["In", 0.1842, 0.7146, 0.7817], ["In", 0.9021, 0.4312, 0.1357], ["O", 0.6415, 0.4694, 0.313], ["O", 0.1107, 0.3649, 0.9612], ["O", 0.3053, 0.4075, 0.6155], ["O", 0.2431, 0.2061, 0.7607], ["O", 0.3075, 0.7952, 0.5216], ["In", 0.9094, 0.1374, 0.8368], ["O", 0.3495, 0.8086, 0.7873], ["O", 0.78, 0.5934, 0.1448], ["O", 0.5232, 0.8805, 0.6004], ["O", 0.5246, 0.2722, 0.91], ["O", 0.742, 0.7812, 0.9968], ["In", 0.1834, 0.3713, 0.796], ["In", 0.6905, 0.6918, 0.8363], ["In", 0.3716, 0.3212, 0.4793], ["O", 0.4561, 0.7584, 0.0156], ["In", 0.7208, 0.9614, 0.9651], ["O", 0.0656, 0.7129, 0.0339], ["O", 0.5302, 0.9776, 0.0514], ["O", 0.6733, 0.6649, 0.4357], ["O", 0.5416, 0.2978, 0.4308], ["In", 0.5208, 0.1986, 0.2831], ["O", 0.6021, 0.109, 0.7165], ["In", 0.4396, 0.1936, 0.7681], ["In", 0.6933, 0.3322, 0.8852], ["In", 0.4294, 0.7324, 0.6413], ["O", 0.4679, 0.7022, 0.302], ["O", 0.706, 0.1824, 0.2741], ["O", 0.6699, 0.854, 0.256], ["O", 0.0646, 0.1108, 0.9218], ["O", 0.8862, 0.5124, 0.6314], ["In", 0.3044, 0.7945, 0.3421], ["Hf", 0.5267, 0.5717, 0.3938], ["O", 0.9062, 0.6737, 0.4044], ["In", 0.6758, 0.9428, 0.6804], ["O", 0.5058, 0.3194, 0.1551], ["In", 0.7987, 0.1778, 0.1152], ["O", 0.2856, 0.4671, 0.0783], ["O", 0.8833, 0.4288, 0.3132], ["O", 0.0994, 0.712, 0.6128], ["O", 0.0672, 0.5134, 0.1788], ["In", 0.7523, 0.3329, 0.3809], ["O", 0.3827, 0.4657, 0.3633], ["O", 0.2506, 0.6547, 0.9473], ["O", 0.1138, 0.8225, 0.3641], ["In", 0.9335, 0.8374, 0.7447], ["In", 0.0522, 0.6597, 0.3049], ["O", 0.1142, 0.0518, 0.1913], ["O", 0.9767, 0.1526, 0.6656], ["Hf", 0.4403, 0.4771, 0.6991], ["O", 0.8253, 0.9731, 0.803], ["O", 0.7346, 0.3004, 0.5545], ["O", 0.8728, 0.9915, 0.3527], ["O", 0.3462, 0.8821, 0.19], ["O", 0.2142, 0.2417, 0.4523], ["In", 0.9082, 0.5125, 0.8115], ["Hf", 0.6042, 0.1857, 0.5637], ["In", 0.1589, 0.5362, 0.5832], ["Hf", 0.2043, 0.1116, 0.3293], ["In", 0.2303, 0.783, 0.078], ["In", 0.5201, 0.8249, 0.1679], ["O", 0.6076, 0.8726, 0.8376], ["O", 0.1691, 0.2894, 0.2427], ["O", 0.2712, 0.93, 0.9833], ["In", 0.9689, 0.9475, 0.2138], ["In", 0.6986, 0.9982, 0.3585], ["O", 0.9293, 0.249, 0.4522], ["O", 0.0906, 0.0546, 0.4583], ["In", 0.8105, 0.6485, 0.5498], ["O", 0.5207, 0.4934, 0.0135], ["O", 0.4174, 0.1621, 0.5814], ["O", 0.2848, 0.9767, 0.4042], ["O", 0.8599, 0.3187, 0.8019], ["O", 0.0967, 0.5419, 0.8186], ["Hf", 0.1342, 0.879, 0.5279], ["In", 0.7735, 0.7078, 0.2892], ["O", 0.3563, 0.4316, 0.8541], ["O", 0.7539, 0.1503, 0.9401], ["O", 0.5197, 0.6269, 0.7836], ["In", 0.1529, 0.1714, 0.6063], ["O", 0.5463, 0.0671, 0.4178], ["O", 0.2268, 0.6697, 0.2297], ["In", 0.3948, 0.9877, 0.5417], ["In", 0.9042, 0.3271, 0.6205], ["O", 0.9417, 0.5284, 0.9924], ["O", 0.2231, 0.9973, 0.6407], ["O", 0.8377, 0.0033, 0.1009], ["O", 0.7595, 0.7688, 0.6752], ["O", 0.3871, 0.0446, 0.8442], ["O", 0.5294, 0.3336, 0.6756]]}, "structure_after_r2scan": {"lattice_angstrom": [[11.582, -0.128, -0.051], [-0.128, 11.353, 0.015], [-0.051, 0.015, 11.985]], "sites_fractional": [["O", 0.9674, 0.8951, 0.5833], ["O", 0.1308, 0.5068, 0.4039], ["O", 0.2973, 0.602, 0.693], ["O", 0.0997, 0.8685, 0.8112], ["In", 0.4169, 0.6089, 0.9237], ["In", 0.6308, 0.4693, 0.1368], ["Hf", 0.446, 0.8983, 0.9003], ["In", 0.2004, 0.0241, 0.8344], ["O", 0.7284, 0.5109, 0.8542], ["O", 0.9262, 0.7701, 0.1956], ["O", 0.0869, 0.3726, 0.6422], ["In", 0.9171, 0.0609, 0.5109], ["In", 0.2474, 0.4749, 0.2472], ["O", 0.4905, 0.5759, 0.5586], ["Hf", 0.4059, 0.3447, 0.0149], ["In", 0.3609, 0.0486, 0.1006], ["Hf", 0.1256, 0.5328, 0.0085], ["O", 0.9514, 0.2502, 0.1383], ["O", 0.2957, 0.2014, 0.0281], ["Hf", 0.8906, 0.6953, 0.0352], ["O", 0.3579, 0.1373, 0.2534], ["In", 0.1122, 0.2105, 0.0691], ["O", 0.8918, 0.7009, 0.8547], ["In", 0.042, 0.3446, 0.3571], ["O", 0.7434, 0.352, 0.0645], ["O", 0.7353, 0.0511, 0.54], ["In", 0.1834, 0.7114, 0.7842], ["In", 0.9009, 0.4276, 0.1355], ["O", 0.6423, 0.4766, 0.3079], ["O", 0.1068, 0.3603, 0.96], ["O", 0.3092, 0.4054, 0.6102], ["O", 0.2403, 0.2051, 0.7599], ["O", 0.3096, 0.7917, 0.52], ["In", 0.9126, 0.1415, 0.8355], ["O", 0.3549, 0.8003, 0.7956], ["O", 0.7804, 0.5932, 0.1455], ["O", 0.523, 0.885, 0.6034], ["O", 0.5225, 0.2698, 0.9094], ["O", 0.7404, 0.7787, 0.9949], ["In", 0.1802, 0.3723, 0.7994], ["In", 0.6924, 0.6918, 0.8346], ["In", 0.3702, 0.3226, 0.4752], ["O", 0.452, 0.7582, 0.019], ["In", 0.7228, 0.961, 0.9619], ["O", 0.0661, 0.7165, 0.0355], ["O", 0.5305, 0.9822, 0.0515], ["O", 0.6775, 0.6679, 0.4398], ["O", 0.5441, 0.3069, 0.4324], ["In", 0.5194, 0.2066, 0.2869], ["O", 0.607, 0.116, 0.7145], ["In", 0.4416, 0.1967, 0.7636], ["In", 0.6936, 0.3285, 0.8856], ["In", 0.4274, 0.7347, 0.6439], ["O", 0.4696, 0.7038, 0.3052], ["O", 0.7033, 0.1842, 0.2741], ["O", 0.6701, 0.8524, 0.2569], ["O", 0.0633, 0.1069, 0.923], ["O", 0.8869, 0.5178, 0.6362], ["In", 0.3068, 0.7946, 0.3424], ["Hf", 0.5289, 0.5734, 0.3963], ["O", 0.9077, 0.6671, 0.4032], ["In", 0.6763, 0.9459, 0.6834], ["O", 0.5039, 0.3183, 0.1512], ["In", 0.7884, 0.1765, 0.1144], ["O", 0.283, 0.462, 0.0772], ["O", 0.8871, 0.4246, 0.3078], ["O", 0.1019, 0.7086, 0.6156], ["O", 0.0673, 0.5115, 0.1766], ["In", 0.7515, 0.3384, 0.3799], ["O", 0.3832, 0.465, 0.3589], ["O", 0.2488, 0.6525, 0.9482], ["O", 0.1192, 0.8129, 0.3709], ["In", 0.9345, 0.8407, 0.7458], ["In", 0.0521, 0.6555, 0.3023], ["O", 0.112, 0.0476, 0.1933], ["O", 0.9771, 0.1503, 0.665], ["Hf", 0.4424, 0.4776, 0.6964], ["O", 0.8268, 0.9751, 0.8032], ["O", 0.7364, 0.3104, 0.5495], ["O", 0.8676, 0.9851, 0.3556], ["O", 0.35, 0.8834, 0.1918], ["O", 0.2097, 0.2414, 0.4517], ["In", 0.9071, 0.5138, 0.8129], ["Hf", 0.6061, 0.1906, 0.5636], ["In", 0.1646, 0.5353, 0.5777], ["Hf", 0.201, 0.1092, 0.3303], ["In", 0.2351, 0.7821, 0.0781], ["In", 0.5221, 0.8235, 0.1661], ["O", 0.6065, 0.8757, 0.8388], ["O", 0.1659, 0.287, 0.2446], ["O", 0.2758, 0.9338, 0.9844], ["In", 0.9593, 0.9504, 0.2155], ["In", 0.6933, 0.9982, 0.3627], ["O", 0.9311, 0.2491, 0.457], ["O", 0.0882, 0.048, 0.4552], ["In", 0.8184, 0.6568, 0.5502], ["O", 0.5179, 0.4985, 0.0128], ["O", 0.4182, 0.1671, 0.581], ["O", 0.2883, 0.9772, 0.4021], ["O", 0.8603, 0.3187, 0.7976], ["O", 0.0933, 0.5419, 0.8258], ["Hf", 0.1337, 0.8715, 0.529], ["In", 0.7743, 0.7033, 0.2915], ["O", 0.3567, 0.4288, 0.8508], ["O", 0.7558, 0.1503, 0.9393], ["O", 0.5223, 0.6266, 0.7803], ["In", 0.1534, 0.1715, 0.6055], ["O", 0.5446, 0.072, 0.4203], ["O", 0.2292, 0.6693, 0.2274], ["In", 0.3931, 0.9892, 0.5411], ["In", 0.9055, 0.3294, 0.62], ["O", 0.9382, 0.5268, 0.9937], ["O", 0.2235, 0.995, 0.6347], ["O", 0.8311, 0.0007, 0.1023], ["O", 0.759, 0.7695, 0.6773], ["O", 0.387, 0.0428, 0.833], ["O", 0.537, 0.3373, 0.6774]]}, "run_times": ["r²SCAN and HSE06 on the channel's crystal in our DFT code (8 atoms): 8 s on 16 vCPUs (Intel Xeon).", "melt, quench and vibrations of the glass with PET-MAD, 6 runs (117 atoms): 931 to 2,139 s each on 4 vCPUs (AMD EPYC, Intel Xeon).", "r²SCAN relaxation of the glass in our DFT code, 6 runs (117 atoms): 132 to 347 s each on 16 vCPUs (AMD EPYC, Intel Xeon).", "levels of the glass in our DFT code, once with HSE06 and twice with dielectric-dependent PBE0, 6 runs (117 atoms): 385 to 1,039 s each on 16 vCPUs (AMD EPYC, Intel Xeon).", "melt and quench of the insulator on the channel with PET-MAD, 10 runs (284 atoms): 746 to 1,629 s each on 16 vCPUs (AMD EPYC, Intel Xeon).", "r²SCAN relaxation of the stack in our DFT code, 10 runs (380 atoms): 308 to 1,079 s each on 16 vCPUs (AMD EPYC, Intel Xeon)."]}